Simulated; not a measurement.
{"formula": "Nd4Cu(TeO3)5Cl3", "space_group": "C2", "property": "Bader charges", "method": {"name": "r²SCAN, with Bader's analysis of the density", "program": "our DFT code", "known_error": "In our tests on ten compounds of lanthanides with 4f in the core, our DFT code's charge on the lanthanide was 0.03 to 0.08 e higher than VASP's, and no other element's differed by more."}, "notes": ["Sites are numbered by element in the order of the structure's list, and are given only where an element's atoms differ by 0.05 e or more.", "A Bader charge is not an oxidation state: in a salt it's usually smaller, and in an alloy it also counts how the atoms share the space.", "Our own script averages the atoms' charges, and gives any maximum of the density on a bond between two like atoms of a non-metal or metalloid to those atoms.", "The values leave out spin–orbit coupling.", "The remaining notes are on the crystal's structure and ground state.", "Nd is calculated as trivalent, with its 4f electrons held in the core, so their moment and levels are left out. Its PAW file is pslibrary's, regenerated with an added f projector that was set by agreement with VASP.", "r²SCAN puts Cu's and Ag's filled d levels too high, so such a compound's gap is typically 0.8 to 1.5 eV too narrow, and can close.", "The ground state's values with spin–orbit coupling are our DFT code's without it, plus the changes that VASP finds in r²SCAN, since our DFT code can't add it with our PAW files that hold 4f electrons in the core."], "structure": {"cell": {"a": 23.087, "b": 5.687, "c": 17.774, "beta": 125.01}, "sites": [["Nd", "2a", 0, 0, 0], ["Nd", "2b", 0, 0.0528, 0.5], ["Nd", "4c", 0.0802, 0.4937, 0.1979], ["Nd", "4c", 0.0908, 0.5086, 0.426], ["Nd", "4c", 0.2093, 0.9968, 0.6292], ["Cu", "4c", 0.2063, 0.2722, 0.9103], ["Te", "4c", 0.0042, 0.9647, 0.733], ["Te", "4c", 0.0952, 0.5605, 0.9778], ["Te", "4c", 0.1091, 0.512, 0.6477], ["Te", "4c", 0.192, 0.9587, 0.1865], ["Te", "4c", 0.2039, 0.1013, 0.4113], ["Cl", "4c", 0.0996, 0.4781, 0.8229], ["Cl", "4c", 0.1893, 0.067, 0.7784], ["Cl", "4c", 0.1947, -0.0093, 0.996], ["O", "4c", 0.0129, 0.9029, 0.3828], ["O", "4c", 0.016, 0.4012, 0.594], ["O", "4c", 0.0222, 0.7723, 0.8968], ["O", "4c", 0.0289, 0.3136, 0.9366], ["O", "4c", 0.0568, 0.2239, 0.3006], ["O", "4c", 0.0664, 0.7387, 0.2971], ["O", "4c", 0.0879, 0.6765, 0.0743], ["O", "4c", 0.0946, 0.7598, 0.5661], ["O", "4c", 0.1102, 0.1322, 0.1524], ["O", "4c", 0.1168, 0.288, 0.5741], ["O", "4c", 0.1799, 0.3961, 0.3522], ["O", "4c", 0.1839, 0.2034, 0.4949], ["O", "4c", 0.1883, 0.7202, 0.2574], ["O", "4c", 0.2005, 0.7064, 0.5188], ["O", "4c", 0.2414, 0.6268, 0.7058]], "relaxed_in": "r²SCAN", "starting_structure": "a measured one from the Crystallography Open Database"}, "values": {"mean_charges_e": {"Nd": 2.3, "Cu": 0.65, "Te": 2.35, "Cl": -0.7, "O": -1.3}, "charges_of_unlike_sites_e": {"Te1": 2.36, "Te2": 2.3, "Te3": 2.36, "Te4": 2.34, "Te5": 2.38, "Cl1": -0.69, "Cl2": -0.74, "Cl3": -0.68}, "mean_basin_volumes_Å3": {"Nd": 16.3, "Cu": 14.8, "Te": 18.8, "Cl": 29.3, "O": 14.4}}, "ground_state": {"method": "r²SCAN", "program": "our DFT code", "energy_above_hull_meV_per_atom": 0, "magnetic_order_without_4f_moments": "none"}, "run_times": {"this_property": ["Our DFT code, r²SCAN single point with Bader charges (56 atoms, 48 k-points): 1.8 min on 16 vCPUs (AMD EPYC)."]}}